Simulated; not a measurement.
{"formula": "HgCl", "space_group": "I4/mmm", "property": "the optical frequencies, with the atoms that move in each", "method": {"name": "lattice dynamics at Γ, starting from the crystal as relaxed in BEEF-vdW", "program": "VASP 6.6.1", "run_in": "BEEF-vdW", "as_run": ["VASP calculated the vibrations at Γ from displacements in BEEF-vdW, for the relaxed crystal."], "in_general": "The harmonic frequencies at the zone centre of the primitive cell are calculated in the ground state's own method and magnetic order, for a metal or an insulator. They leave out the longitudinal shift, anharmonicity and the rest of the zone, so they can't show that a crystal is stable. Against 15 or more crystals' measurements, r²SCAN's and HSE06's highest frequency was typically 2 or 3% off, more if soft. Our DFT code gives the force constants, or VASP the forces on displaced atoms, from which our own scripts take them. The scripts impose the crystal's symmetry and the acoustic sum rule, and find the modes."}, "notes": ["VASP calculated the vibrations at Γ from displacements in BEEF-vdW, for the relaxed crystal."], "values": {"lowest_optical_vibration_at_Γ_in_cm⁻¹": 33, "highest_vibration_at_Γ_without_the_longitudinal_shift_in_cm⁻¹": 262}, "structure": {"cell": {"a": 4.879, "c": 11.194}, "sites": [["Hg", "4e", 0, 0, 0.1172], ["Cl", "4e", 0, 0, 0.3363]], "relaxed_in": "BEEF-vdW", "starting_structure": "a measured one from the Crystallography Open Database"}, "notes_on_the_results": {"notes": ["Optical vibrations at Γ in cm⁻¹, each with the element that has the largest share of its kinetic energy: 33 (×2, 90% Hg), 44 (×2, 85% Cl), 104 (×2, 90% Cl), 142 (73% Hg), 225 (85% Cl), 262 (73% Cl). In a polar crystal these are the transverse frequencies.", "Each element's frequency in cm⁻¹, if one of its atoms moved in every primitive cell, all in step, with the other atoms held, as a root mean square over sites and directions: Hg 87 and Cl 142. The root mean square of all the frequencies at Γ, with the three acoustic ones as zero, is 118 cm⁻¹."]}, "run_times": {"this_calculation": ["VASP, BEEF-vdW forces in one displaced cell for Γ phonons, 8 runs (4 atoms, 75 k-points): 32 to 80 s each on 16 vCPUs, summing to 6.9 min."]}}